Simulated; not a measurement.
{"formula": "Rb2Pb3I8", "space_group": "C2/m", "property": "Bader charges", "method": {"name": "r²SCAN+rVV10, with Bader's analysis of the density", "program": "our DFT code", "known_error": "In our tests on over 100 crystals, our DFT code's and VASP's mean charges of an element differed by 0.01 e in the median, and by about 0.3 e at most, in perchlorates, where our DFT code's match a calculation with all the electrons."}, "notes": ["A Bader charge is not an oxidation state: in a salt it's usually smaller, and in an alloy it also counts how the atoms share the space.", "Our own script averages the atoms' charges, and gives any maximum of the density on a bond between two like atoms of a non-metal or metalloid to those atoms.", "The values leave out spin–orbit coupling.", "The remaining notes are on the crystal's structure and ground state.", "Without spin–orbit coupling, the gap in r²SCAN+rVV10 of a halide of Tl or Pb is typically about 10% too narrow.", "With spin–orbit coupling a gap in r²SCAN+rVV10 is usually too narrow, so it needn't be nearer the real one than the gap without."], "structure": {"cell": {"a": 17.655, "b": 9.214, "c": 8.102, "beta": 107.27}, "sites": [["Rb", "4i", 0.2566, 0, 0.83], ["Pb", "2a", 0, 0, 0], ["Pb", "4h", 0, 0.2577, 0.5], ["I", "4i", 0.112, 0, 0.398], ["I", "4i", 0.3834, 0, 0.554], ["I", "8j", 0.107, 0.2461, 0.8988]], "relaxed_in": "r²SCAN+rVV10", "starting_structure": "a calculated one from the Alexandria database"}, "values": {"mean_charges_e": {"Rb": 0.84, "Pb": 1.02, "I": -0.59}, "mean_basin_volumes_Å3": {"Rb": 29.9, "Pb": 26.9, "I": 54.8}}, "ground_state": {"method": "r²SCAN+rVV10", "program": "our DFT code", "energy_above_hull_meV_per_atom": 42, "magnetic_order": "none"}, "notes_on_the_results": {"notes": ["The basins leave out 8% of the cell, where the density is under 0.001 electrons per bohr³."]}, "run_times": {"this_property": ["Our DFT code, r²SCAN+rVV10 single point with Bader charges (13 atoms, 72 k-points): 21 s on 16 vCPUs (Intel Xeon)."]}}